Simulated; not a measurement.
{"material": "amorphous Si₄O₅N₂", "defect": "Ga in place of Si", "method": "These results are calculated by density functional theory, in the hybrid HSE06 unless a key names another functional. The film is modelled by 6 periodic cells, with no surface, which were chosen from 32 for a low energy, a wide gap and few dangling bonds. First learned NEP potentials quenched them from the melt at about 4 K/ps and a chosen density, with springs against gas molecules, and the learned PET-MAD-S 1.6 annealed those. r²SCAN then aged each by keeping whichever of over 100 local disturbances lowered it, and r²SCAN+rVV10 relaxed it to zero stress. Plain r²SCAN then relaxed its atoms once more. Each site is a random Si atom of a cell. The film only relaxes about the defect, and isn't melted or annealed with it, so an impurity that was there during growth may be bonded otherwise. Our plane-wave PAW DFT code relaxed each charge at fixed volume and spin, first in r²SCAN (500 eV) from distorted starts and from the neighbouring charges' structures, and then in HSE06 (450 eV) from the best of those, at the k-point (¼, ¼, ¼), with Γ too for the band edges. Spin–orbit coupling and zero-point motion are left out. Charged cells have Kumagai and Oba's correction, and vertical levels that of Gake et al., both in our own code, with the film's dielectric constants from perturbation theory in r²SCAN, at Γ in one to three of its cells.", "known_error": "In our tests, mostly on vacancies, H and main-group guests in oxides and nitrides, a site's thermodynamic level in HSE06 moved by 0.05 eV in VASP at the same structures (root mean square), by 0.2 in a cell four times as large, and by 0.2 with 60% more starts, which moved a mean of six sites by 0.1. Most hardly moved, and a few by 1 eV or more. Those starts moved HSE06's vertical levels by 0.4 eV, and formation energies in both HSE06 and r²SCAN by 0.2, apart from two sites in Si₃N₄. Where we compared them, HSE06's gaps of such cells lay from about 1.5 eV under measured ones (SiO₂ and AlN) to about 1 over (Nb₂O₅), so whether a level near an edge is in a real film's gap isn't settled.", "check_against_measurements": "We found no measured level of an identified defect in an amorphous nitride. In HSE06, eleven vertical levels in amorphous oxides were 0.9 eV from measured absorption, photoemission and detrapping energies (root mean square), which misses our bar of 0.6, though an absorption also has the attraction that these leave out. The error in a change was 1.2 eV, against 2.1 for predicting none. HSE06's thermodynamic levels in two silicate glasses failed against redox potentials in melts: under 80% of pairs were in order, and changes were worse than predicting none. A melt compensates each charge and these cells don't, and the errors follow the defect's charge, by about 1 eV for each unit.", "warnings": ["Some of these results are doubtful; see the notes after them."], "definitions": "A level is the Fermi level at which two relaxed charges are equal in energy, whatever barrier lies between them. A vertical level keeps the atoms of its first charge, and has no attraction between electron and hole. Each method's edges are its own highest filled and lowest empty levels of the same cell with nothing added. They can be tail states, and they and the film's own traps can lie on the miscoordinated atoms that a fast quench leaves. U is the level at which a charge gains an electron less that at which it loses one. It is given only at sites where every carrier is on or beside the defect, and the spin on the Ga changes in both steps with no bond between anions made or broken, so its mean needn't be the difference of the mean levels. A carrier counts as spread if under about half of it lies in a sphere of 15 atoms' volume. So small a cell can't hold a shallow, hydrogen-like state. A state with no unpaired electron is spin-restricted. Each method has its own state of each charge, which is the lowest that it found, except that one with a spread carrier has to be 0.7 eV lower to count, and one with a carrier trapped elsewhere 0.5 eV. Charges that weren't tried can be lower, as the film itself can trap further carriers. A bond is any contact within 0.45 Å of the covalent radii's sum that no third atom bridges at over 80°. Formation energies have the Fermi level at the method's own valence edge, and exchange atoms with α-Ga and Si. They leave out what the glass itself gained, where undoing the defect shows a gain. If the Ga held all the change, its formal valence would be the charge plus 4. An atom's spin or share is that in its Voronoi cell.", "charges_tried": ["0", "−1", "−2"], "charges_left_out_as_too_large_for_the_cell": ["−3"], "site": "5 of 6", "place_angstrom": [2.21, 6.85, 8.86], "bonds_of_the_Si_that_was_there_in_r2scan": "O at 1.60, O at 1.62, N at 1.73, N at 1.75 Å", "the_host_cells_atoms_by_number_of_bonds_in_r2scan": {"N": {"2": 1, "3": 19}, "O": {"2": 49, "3": 1}, "Si": {"4": 40}}, "structure_before_relaxing_made_from_the_r2scan_host": {"lattice_angstrom": [[11.436, -0.091, 0.064], [-0.092, 11.406, 0.148], [0.065, 0.148, 11.152]], "positions_angstrom": {"N1": [10.45, 8.49, 7.92], "N2": [9.74, 11.21, 1.17], "N3": [2.96, 6.52, 1.05], "N4": [5.6, 7.33, 1.32], "N5": [2.16, 5.39, 9.82], "N6": [3.51, 3.82, 0.92], "N7": [4.33, 5.38, 3.16], "N8": [11.22, 1.05, 9.98], "N9": [2.45, 9.31, 1.1], "N10": [0.33, 5.61, 5.06], "N11": [7.03, 7.51, 9.93], "N12": [4.31, 1.19, 1.29], "N13": [8.2, 6.93, 7.5], "N14": [7.2, 0.73, 1.1], "N15": [5.28, 9.98, 1.99], "N16": [6.26, 11.31, 6.02], "N17": [2.19, 2.65, 9.19], "N18": [9.1, 6.66, 4.91], "N19": [1.09, 6.95, 7.54], "N20": [9.8, 6.37, 9.81], "O21": [4.19, 5.6, 5.84], "O22": [6.23, 3.07, 0.58], "O23": [2.22, 8.06, 9.94], "O24": [4.86, 5.73, 10.52], "O25": [0.94, 4.33, 7.57], "O26": [7.29, 8.11, 3.23], "O27": [6.69, 2.39, 7.07], "O28": [11.41, 8.08, 5.4], "O29": [8.11, 5.45, 2.86], "O30": [5.93, 6.0, 7.82], "O31": [3.61, 6.83, 8.09], "O32": [10.62, 11.05, 7.28], "O33": [7.74, 1.95, 4.75], "O34": [1.38, 9.65, 6.94], "O35": [5.77, 0.77, 3.4], "O36": [5.89, 3.79, 4.95], "O37": [8.21, 4.31, 6.11], "O38": [3.22, 10.98, 3.24], "O39": [0.96, 0.05, 1.4], "O40": [11.27, 3.72, 9.96], "O41": [10.38, 4.05, 3.48], "O42": [2.35, 0.18, 10.29], "O43": [8.47, 3.08, 1.95], "O44": [10.83, 7.11, 2.96], "O45": [11.01, 2.24, 1.1], "O46": [3.73, 8.16, 3.11], "O47": [1.71, 4.38, 3.02], "O48": [0.44, 7.33, 0.61], "O49": [10.23, 5.76, 7.17], "O50": [0.22, 10.03, 10.8], "O51": [4.71, 2.51, 9.94], "O52": [1.6, 0.58, 7.84], "O53": [6.08, 8.7, 7.55], "O54": [3.87, 2.71, 3.37], "O55": [4.31, 1.54, 7.54], "O56": [10.2, 5.16, 1.26], "O57": [7.99, 11.05, 3.52], "O58": [0.58, 2.87, 4.9], "O59": [8.27, 10.01, 7.29], "O60": [7.67, 9.54, 1.24], "O61": [1.11, 0.33, 5.26], "O62": [4.05, 4.14, 7.96], "O63": [9.16, 7.47, 0.86], "O64": [9.38, 10.39, 9.61], "O65": [6.46, 6.28, 4.73], "O66": [7.49, 5.68, 11.44], "O67": [6.15, 11.28, 8.44], "O68": [10.83, 0.9, 3.4], "O69": [8.9, 2.52, 10.7], "O70": [1.83, 1.58, 3.05], "Si71": [0.71, 1.43, 4.19], "Si72": [5.82, 1.01, 7.18], "Si73": [3.29, 4.06, 2.65], "Si74": [7.16, 3.13, 5.7], "Si75": [1.98, 7.77, 0.42], "Si76": [6.14, 6.56, 11.08], "Si77": [6.46, 8.71, 1.93], "Si78": [10.53, 6.76, 1.38], "Si79": [0.43, 4.24, 4.03], "Si80": [8.2, 10.95, 1.85], "Si81": [5.21, 5.24, 4.64], "Si82": [10.77, 6.86, 4.54], "Si83": [9.67, 10.0, 8.05], "Si84": [0.43, 5.59, 6.76], "Si85": [7.76, 6.69, 3.84], "Si86": [3.83, 2.69, 8.61], "Si87": [10.4, 10.98, 10.72], "Si88": [9.7, 7.01, 8.34], "Si89": [10.54, 2.49, 10.7], "Si90": [0.77, 11.15, 6.87], "Si91": [4.67, 2.62, 0.38], "Si92": [5.69, 0.29, 1.81], "Si93": [3.62, 9.64, 2.38], "Si94": [8.71, 5.83, 6.33], "Si95": [0.4, 8.38, 6.9], "Si96": [3.38, 1.22, 2.77], "Si97": [1.27, 4.06, 9.17], "Si98": [7.68, 2.35, 0.74], "Si99": [6.68, 10.19, 7.3], "Si100": [4.44, 5.62, 7.44], "Si101": [7.05, 0.5, 4.37], "Si102": [8.53, 6.79, 10.74], "Si103": [6.75, 7.35, 8.24], "Si104": [4.18, 6.84, 2.22], "Si105": [1.48, 10.52, 0.4], "Si106": [1.43, 1.13, 9.33], "Si107": [9.27, 4.42, 2.36], "Si108": [3.35, 5.38, 11.11], "Si109": [11.04, 0.76, 1.8], "Ga110": [2.21, 6.85, 8.86]}}, "gap_in_hse06_ev": 5.08, "gap_in_r2scan_ev": 4.14, "levels": [{"charges": "0/−1", "above_valence_edge_in_hse06_ev": 0.85, "below_conduction_edge_in_hse06_ev": 4.24, "above_valence_edge_in_r2scan_ev": 0.26, "notes_on_hse06": ["Here a carrier lies mainly on the film's atoms beyond the defect's first neighbours at charge 0, in a trap that the film has anyway or that the defect made."]}, {"charges": "−1/−2", "above_valence_edge_in_hse06_ev": 5.08, "below_conduction_edge_in_hse06_ev": 0.0, "above_valence_edge_in_r2scan_ev": 4.32, "notes_on_hse06": ["Here a carrier lies mainly on the film's atoms beyond the defect's first neighbours at charge −2, in a trap that the film has anyway or that the defect made."]}], "states_in_hse06": [{"charge": "0", "unpaired_electrons": 1, "carriers": "some trapped elsewhere in the film", "lowest_of_the_charges_tried_at_fermi_levels": "below 0.85 eV", "formation_energy_in_r2scan_ev": 3.89, "bonds_of_the_added_Ga": "O at 1.78, O at 1.80, N at 1.89, N at 1.94 Å", "atoms_with_most_spin": [{"atom": "N20", "spin": 0.8, "from_the_added_atom_angstrom": 4.1, "bonds": "Si at 1.67, Si at 1.69 Å"}], "unpaired_electrons_tried_in_either_method": [1], "starts": {"HSE06": 3, "r²SCAN": 15}, "largest_force_ev_per_angstrom": 0.019, "relaxed_positions_of_atoms_that_moved_over_0.15_angstrom": {"N9": [2.42, 9.32, 1.26], "N19": [1.08, 7.02, 7.35], "N20": [9.69, 6.35, 9.68], "O21": [4.22, 5.44, 5.83], "O23": [2.33, 8.27, 10.08], "O28": [11.29, 8.16, 5.28], "O31": [3.76, 6.88, 7.99], "O34": [1.36, 9.69, 6.75], "O44": [10.7, 7.14, 2.9], "O52": [1.64, 0.43, 7.93], "O61": [1.12, 0.49, 5.33], "O63": [9.27, 7.55, 0.61], "Si88": [9.76, 7.06, 8.17], "Si95": [0.41, 8.42, 6.74]}}, {"charge": "−1", "unpaired_electrons": 0, "lowest_of_the_charges_tried_at_fermi_levels": "above 0.85 eV and below 5.08 eV", "formation_energy_in_r2scan_ev": 4.15, "correction_included_in_hse06_ev": 0.3, "bonds_of_the_added_Ga": "O at 1.79, O at 1.80, N at 1.88, N at 1.95 Å", "unpaired_electrons_tried_in_either_method": [0], "starts": {"HSE06": 1, "r²SCAN": 8}, "largest_force_ev_per_angstrom": 0.038, "relaxed_positions_of_atoms_that_moved_over_0.15_angstrom": {"N9": [2.42, 9.32, 1.25], "N19": [1.09, 7.01, 7.33], "O23": [2.31, 8.27, 10.08], "O28": [11.32, 8.15, 5.26], "O31": [3.75, 6.89, 8.01], "O34": [1.35, 9.67, 6.76], "O52": [1.64, 0.43, 7.93], "O61": [1.12, 0.46, 5.33], "Si95": [0.38, 8.4, 6.74]}}, {"charge": "−2", "unpaired_electrons": 1, "carriers": "some trapped elsewhere in the film", "lowest_of_the_charges_tried_at_fermi_levels": "above 5.08 eV", "formation_energy_in_r2scan_ev": 8.47, "correction_included_in_hse06_ev": 1.1, "bonds_of_the_added_Ga": "O at 1.79, O at 1.79, N at 1.88, N at 1.94 Å", "atoms_with_most_spin": [{"atom": "Si96", "spin": 0.59, "from_the_added_atom_angstrom": 8.0, "bonds": "O at 1.67, O at 1.75, O at 1.81, N at 1.88 Å"}], "other_minima": [{"uncorrected_energy_over_this_in_hse06_ev": 1.01, "unpaired_electrons": 1, "carriers": "on or beside the defect"}], "unpaired_electrons_tried_in_either_method": [1], "starts": {"HSE06": 2, "r²SCAN": 12}, "largest_force_ev_per_angstrom": 0.033, "relaxed_positions_of_atoms_that_moved_over_0.15_angstrom": {"N12": [4.33, 1.25, 1.56], "N19": [1.09, 7.02, 7.29], "O21": [4.27, 5.26, 5.84], "O23": [2.32, 8.24, 10.02], "O28": [11.26, 8.17, 5.26], "O31": [3.74, 6.8, 7.91], "O33": [7.93, 1.86, 4.85], "O34": [1.32, 9.69, 6.72], "O35": [5.93, 0.76, 3.49], "O36": [6.09, 3.72, 4.75], "O38": [3.13, 10.87, 3.34], "O42": [2.36, 0.27, 10.49], "O47": [1.65, 4.48, 2.92], "O51": [4.58, 2.34, 10.07], "O52": [1.65, 0.31, 8.04], "O54": [3.82, 2.95, 3.5], "O58": [0.54, 3.01, 4.87], "O61": [1.07, 0.58, 5.45], "O62": [4.15, 4.08, 8.1], "Si81": [5.24, 5.1, 4.57], "Si95": [0.37, 8.41, 6.73], "Si96": [3.49, 1.25, 3.25], "Si101": [7.18, 0.45, 4.44]}}], "notes_on_the_results": {"warnings": ["HSE06 often shares a hole between two O in silica, as at five of our six sites of Al there, where spin resonance finds it on one."]}}